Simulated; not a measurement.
{"formula": "Cs2KCrF6", "space_group": "Fm-3m", "property": "magnetic ordering temperature, exchange couplings and magnons", "method": {"name": "r²SCAN+U (U = 1 eV on Cr) fit to collinear orders' energies, with a classical Monte Carlo", "program": "The DFT code and UppASD 6.0.2", "known_error": "On oxides and fluorides with a U it was mostly too low, and came within a quarter of the measured ordering temperature for 7 of 9 in our first test but only 1 of 11 in a second, where it gave 0.1 to 2 times the measured one, and it was far too high for a ferromagnetic iodide."}, "notes": ["These values belong to the calculated collinear order, which may well not be the real one, and another order would have others.", "The couplings are from the energies of collinear orders, with the relaxed crystal held. 10 runs were made, in cells of up to 40 atoms. The k-meshes have 12 to 36 points.", "The model leaves out anisotropy, which can hold a collinear order against a small gain.", "The Curie–Weiss temperature is much rougher than an ordering temperature, and can have the wrong sign where couplings compete.", "A coupling's neighbours are the number of such pairs that an atom of its first site has, on average.", "With the same couplings, quantum spins S would have mean-field and Curie–Weiss temperatures (S + 1)/S times as large as these classical ones.", "With a U the couplings and magnons may still be too strong. Classical spins order too low, which can hide that in the temperature.", "The remaining notes are on the crystal's structure and ground state.", "In our tests on five chlorides and bromides, the gap in r²SCAN with a U was up to 1.5 eV too narrow. We have tested no fluoride, whose gap may be several eV too narrow.", "r²SCAN+U can choose the wrong magnetic order, or give one to a crystal that really has none."], "caution": "Some of these results are doubtful; see the notes after them.", "structure": {"cell": {"a": 8.994}, "sites": [["Cs", "8c", 0.25, 0.25, 0.25], ["K", "4a", 0, 0, 0], ["Cr", "4b", 0.5, 0.5, 0.5], ["F", "24e", 0.2861, 0, 0]], "relaxed_in": "r²SCAN+U (U = 1 eV on Cr)", "starting_structure": "a measured one from the Crystallography Open Database"}, "values": {"curie_temperature_K": null, "mean_field_temperature_K": null, "curie_weiss_temperature_K": -0.65, "model_keeps_the_order": false, "magnon_bandwidth_meV": null, "mean_spins_with_what_they_induce_μB": {"Cr": 3.0}, "chief_couplings": [{"pair": "Cr–Cr", "distance_Å": 6.36, "neighbours": 12, "J_meV": -0.01}, {"pair": "Cr–Cr", "distance_Å": 8.99, "neighbours": 6, "J_meV": 0.0}]}, "ground_state": {"method": "r²SCAN+U", "program": "dft", "energy_above_hull_meV_per_atom": 0, "magnetic_order": "ferromagnetic", "kind_of_order_is_decided_in_this_method": false}, "notes_on_the_results": {"notes": ["They are fitted to E = −Σ J e·e over pairs of unit vectors, so a positive J favours parallel spins. There are 2 couplings, out to 9.0 Å, which take in those of longer bonds. The fit misses the energies by 0.00 meV per spin, where those energies span 0.11 meV per spin. One of the orders lies 0.11 meV per spin below the calculated order.", "All of one atom's couplings add up to: Cr −0.17 meV.", "Cooled in UppASD, the model ends in another collinear order, 0.11 meV per spin below this order. In that state the Cr–Cr pairs at 6.36 Å that are parallel in this order have a mean cosine of −0.33, and the Cr–Cr pairs at 8.99 Å that are parallel in this order have a mean cosine of +0.33.", "In a classical Monte Carlo (UppASD) the cooled state orders at 0.07 K, against 0.19 K in mean field. Since that state isn't the collinear order that was calculated, neither of its temperatures is given as a value.", "The remaining notes are on the crystal's structure and ground state.", "The magnetic order is undecided, since the lowest states are too close to rank with confidence."]}, "run_times": {"this_property": ["r²SCAN+U single point, 6 runs (spin-polarised): from 15 s (20 atoms, 36 k-points) to 34 s (40 atoms, 16 k-points) on 4 vCPUs (AMD EPYC), summing to 2.2 min.", "r²SCAN+U single point, 4 runs (40 atoms, 12 k-points, spin-polarised): 10 to 13 s each on 16 vCPUs (AMD EPYC), summing to 44 s.", "UppASD, classical Heisenberg Monte Carlo temperature scan with the model's ground state (1 spin and 9 couplings per cell, supercells of some thousands of spins): 23 s on 16 vCPUs (Intel Xeon).", "Together these used 27 vCPU-minutes."]}}